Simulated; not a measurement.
{"formula": "AcPuSe2", "space_group": "R-3m", "property": "relaxed structure and formation energy", "method": {"name": "r²SCAN+rVV10", "program": "dft", "known_error": "On compounds of Pa to Cm in our tests, with or without rVV10, it missed over 50 measured formation enthalpies by 0.07 to 0.08 eV per atom and 147 volumes by 2.2% on average."}, "notes": ["A learned potential took the relaxation's first steps, and DFT finished it. No distortion of lower symmetry was looked for, except any that an order of spins or orbitals brings, so the crystal may be unstable against one.", "The values with spin–orbit coupling rest on a further run, with no atom moved and the spins started along c. All the others leave it out. With Pa to Cm we haven't tested the coupling's effect on the formation energy against measurement, and it can differ much between functionals and between programs.", "The hull is built from a list of measured and predicted phases of these elements, in the same method. Most of those were relaxed by a learned potential and then loosely by DFT, which in a few left the potential's cell as it was.", "In our tests the cohesive energies of Th to Cm missed by up to 1 eV per atom.", "The density takes Pu's mass number as 244.", "The states at the Fermi level are averaged over about 0.1 eV.", "Our list of phases has no other structure of this formula, so none was compared.", "A partly filled 5f shell has several states in r²SCAN, and a calculation can end in one that is up to 0.1 eV per atom above the lowest, with another gap and another ranking of the magnetic orders. In our tests, r²SCAN's volumes for metals with moments on plutonium ran from 6% too small to 10% too large.", "The moments on plutonium are the spins alone, without the orbital moment, which opposes the spin and is usually as large or larger. The real moments on plutonium, and their order, may be quite different, and in many such metals they vanish. With five 5f electrons plutonium's real moment is about 1 μB at most, and with six it is zero, so a larger spin here doesn't mean a larger real moment.", "Actinium and plutonium have no stable isotopes, so this crystal is radioactive.", "DFT can miss strong correlation in the 5f bands of plutonium, so the real states at the Fermi level may be quite different.", "r²SCAN+rVV10 can give a metal moments that are too large, or that the real one lacks, and can choose the wrong order."], "caution": "Some of these results are doubtful; see the notes after them.", "values": {"formation_energy_eV_per_atom": -2.027, "energy_above_hull_meV_per_atom": 13, "cohesive_energy_eV_per_atom": 5.26, "band_gap_eV": 0.0, "states_at_fermi_level_per_eV_per_atom": 0.78, "unenhanced_sommerfeld_coefficient_mJ_per_K2_per_mol_of_atoms": 1.84, "density_g_per_cm3": 9.19, "volume_Å3_per_atom": 28.4, "magnetic_order": "ferromagnetic", "kind_of_order_is_decided_in_this_method": true, "net_moment_μB_per_formula_unit": 5.78, "formation_energy_with_spin_orbit_eV_per_atom": -1.981, "band_gap_with_spin_orbit_eV": 0.0, "states_at_fermi_level_with_spin_orbit_per_eV_per_atom": 0.96, "dimensions_of_bonding": 3, "is_polar": false, "nearest_neighbours_Å": {"Pu–Se": 2.98, "Ac–Se": 3.13}, "neighbours": {"Ac": "6 Se at 3.13 Å [AcSe₆ octahedron, angles 87 to 93°]", "Pu": "6 Se at 2.98 Å [PuSe₆ octahedron]", "Se": "3 Pu at 2.98 Å and 3 Ac at 3.13 Å"}, "lowest_mixture_of_other_formulas": [{"formula": "AcSe", "space_group": "Fm-3m", "share_of_atoms": 0.5, "formation_energy_eV_per_atom": -2.166, "structure_is_by_analogy": true}, {"formula": "PuSe", "space_group": "R-3m", "share_of_atoms": 0.5, "formation_energy_eV_per_atom": -1.914, "structure_is_from": "the Materials Project"}], "energy_above_that_mixture_meV_per_atom": 13}, "structure": {"cell": {"a": 4.296, "c": 21.326}, "sites": [["Ac", "3a", 0, 0, 0], ["Pu", "3b", 0, 0, 0.5], ["Se", "6c", 0, 0, 0.2438]], "relaxed_in": "r²SCAN+rVV10", "before_relaxation": {"source": "a calculated one from the Alexandria database", "space_group": "R-3m", "cell": {"a": 4.294, "c": 21.326}, "sites": [["Ac", "3a", 0, 0, 0], ["Pu", "3b", 0, 0, 0.5], ["Se", "6c", 0, 0, 0.2427]]}}, "notes_on_the_results": {"notes": ["Through its 6 Se, Ac shares edges with 6 Ac and 6 Pu, and corners with 6 Pu. Through its 6 Se, Pu shares edges with 6 Ac and 6 Pu, and corners with 6 Ac.", "The formation energy is relative to fcc Ac, distorted δ-Pu (not its usual form, antiferromagnetic in r²SCAN+rVV10, unlike the real metal) and trigonal Se.", "Spin–orbit coupling's change in the states at the Fermi level is so large that it may come from a sharp peak in the density of states, and is then unreliable."]}, "run_times": {"relaxation_and_ground_state": ["The learned potential PET-OMat, first guess at the structure, which DFT may not use (4 atoms): 9 s on 4 vCPUs (AMD EPYC).", "r²SCAN+rVV10 single point, 7 runs (4 atoms, spin-polarised): from 42 s to 94 s (both of those: 196 k-points, light settings) on 4 vCPUs (Intel Xeon), summing to 7.6 min.", "r²SCAN+rVV10 single point, 11 runs (spin-polarised): from 13 s (8 atoms, 100 k-points, light settings) to 13 min (16 atoms, 512 k-points) on 16 vCPUs, summing to 31 min.", "r²SCAN+rVV10 relaxation, 5 runs (spin-polarised): from 76 s (8 atoms, 200 k-points, 4 steps) to 12 min (16 atoms, 96 k-points, 4 steps) on 16 vCPUs, summing to 18 min.", "r²SCAN+rVV10 single point with band energies (4 atoms, 2,048 k-points, bands at 213 k-points, spin-polarised): 24 s on 16 vCPUs (AMD EPYC).", "r²SCAN+rVV10 single point with density of states (4 atoms, 1,323 k-points, spin-polarised): 52 s on 16 vCPUs (Intel Xeon).", "r²SCAN+rVV10+SOC single point with density of states (4 atoms, 1,323 k-points): 93 s on 16 vCPUs (AMD EPYC).", "Together these used 14 vCPU-hours."]}}